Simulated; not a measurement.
{"step": "NH* + O* → OH* + N*", "face": "Mo₅Si₃(110)", "about": "Part of a network of reactions for the thermal atomic layer deposition of Mo5Si3 on itself. The slab was cut from the crystal at rev-vdW-DF2's lattice (a = 9.661, c = 4.905 Å), and is 6.8 Å thick, with its lowest 39% of atoms held and Si outermost. In rev-vdW-DF2 it had the lowest surface energy of 18 endings of 3 low-index faces that aren't polar, each in its smallest cell, at chemical potentials midway between those of the film's equilibria with its two neighbouring solids. In rev-vdW-DF2's tests of this slab with Cl, CO and an adatom, a finer k-mesh than the energies' moved an energy of adsorption by up to 0.01 eV (0.7%), a wider cell (where the site was the same) by 0.010 eV (0.5%), and more held layers by 0.11 eV (5.8%), where the percentages are of those energies' mean size.", "method": "Plane-wave PAW DFT in our DFT code. rev-vdW-DF2 made the structures and vibrations, from starts that learned potentials proposed, and r²SCAN+rVV10, optB88-vdW and RPBE are single points on those structures. optB88-vdW is close kin to rev-vdW-DF2, so their agreement shows little, and RPBE has no dispersion, so it binds large fragments too weakly. A star marks what is adsorbed. Each fragment is alone in its cell on a clean face, where a film that grows is crowded and rough. Energies are electronic, with no zero-point energy unless they say so. The slab is Mo30Si24, with its lowest 21 atoms held, in a cell of 1.01 nm² by 22.5 Å, with a dipole correction. Its k-mesh is 2×2 shifted for structures and 3×3 for energies, which are extrapolated from a Gaussian smearing of 0.2 eV. Each energy had a search for lower electronic states. rev-vdW-DF2's also tested for a magnet, and the other methods have spin only where it found one. Wavenumbers are with the slab held still, so by the reduced mass the stretch of a bond to one of its atoms is too low, by up to about half where that atom is much the lighter. Reactants and products are each at their lowest found, and apart, from runs that aren't among those timed here. Atoms count as bonded within 1.22 times the sum of their covalent radii plus 0.1 Å, and hollows of different stacking aren't told apart.", "search": "The learned potential PET-MAD began 18 scans and 40 guesses with the bonds half made, and refined the lowest, which it also tried at 24 other places. Another learned potential climbed from 32 copies of the lowest tops. DFT tried 4 of the lowest paths, and a lower one may exist. Moves between sites and conformers are taken to be faster than the step. One calculator jumped between all these structures, which is the likely cause of any warning on its trajectory's energy.", "known_errors": ["Against 15 barriers of small molecules on Ru, Rh, Ir and NiAl, derived from measurements (three are those of functionals that match molecular beams, one of them RPBE), the mean absolute error was 0.41 eV (46% of the mean size) in rev-vdW-DF2, 0.50 (55%) in r²SCAN+rVV10, 0.35 (39%) in optB88-vdW and 0.16 (18%) in RPBE. On average rev-vdW-DF2 put the 7 from the gas 0.56 eV (77%) too low, the 5 splittings on the surface 0.29 eV (31%) too low and the 3 recombinations 0.28 eV (22%) too high. In rev-vdW-DF2, 29 differences between them of over 0.2 eV (0.87 on average) were 58% off, and 86% had the right sign. So rev-vdW-DF2 missed our pass mark (0.2 eV and 25%, with differences under 50% off and 85% right in sign). RPBE met it. Trends between faces are barely tested. No measured case had a halogen, a precursor or a large ligand, or was on Mo or a silicide.", "A random 162 steps were searched again on PET-MAD alone, about three times as hard and from another seed. In rev-vdW-DF2 its top was over 0.1 eV lower (about 14% of a typical barrier) in 24, and that much higher in 11. Only 10 of the lower ones were converged saddles that lead to the products, and those were at most 0.5 eV lower.", "As a test of the program alone, VASP made r²SCAN+rVV10 single points on the same structures for 1099 steps of smaller fragments without spin. Its barriers differed from our DFT code's by a mean 0.004 eV (0.6% of their mean size), and by at most 0.03."], "outcome": "The top is a saddle that was converged on DFT's forces, with a negative curvature along its mode. DFT relaxations from its two sides gave the structures before and after it. Those could stop at 0.05 eV/Å, so either may be a shelf and no true minimum.", "top_above_the_reactants_eV": {"rev-vdW-DF2": 1.95, "r²SCAN+rVV10": 2.05, "optB88-vdW": 1.99, "RPBE": 1.89, "range": "0.16 eV, 8% of their mean size (0.10 eV without RPBE)"}, "reaction_energy_eV": {"rev-vdW-DF2": 0.95, "r²SCAN+rVV10": 0.99, "optB88-vdW": 0.94, "RPBE": 0.81, "range": "0.18 eV, 20% of their mean size (0.05 eV without RPBE)", "signs": "agree"}, "rates": {"about": "By transition-state theory, at kT/h over the highest in free energy of the top and the two sides, with no tunnelling, diffusion or count of equivalent paths. Where two fragments meet, a constant is per site, and is to be multiplied by both coverages. The adsorbate's atoms vibrate harmonically on a rigid slab, with imaginary modes and those under 50 cm⁻¹ raised to that, which understates the entropy of what is loosely bound.", "°C": [200, 300, 400], "forward": {"rev-vdW-DF2_zero_point_change_to_the_top_eV": -0.15, "rev-vdW-DF2_prefactor_over_the_top_at_300_°C_per_s": "1.4e+13", "log10_rate_constant_per_s": {"rev-vdW-DF2": [-6.1, -2.7, -0.3], "r²SCAN+rVV10": [-7.2, -3.6, -1.0], "optB88-vdW": [-6.6, -3.1, -0.6], "RPBE": [-5.4, -2.2, 0.2], "range": [1.8, 1.4, 1.2], "range_without_RPBE": [1.1, 0.9, 0.7]}}, "backward": {"rev-vdW-DF2_zero_point_change_to_the_top_eV": -0.14, "rev-vdW-DF2_prefactor_over_the_top_at_300_°C_per_s": "6.7e+12", "log10_rate_constant_per_s": {"rev-vdW-DF2": [3.6, 5.3, 6.4], "r²SCAN+rVV10": [2.9, 4.7, 5.9], "optB88-vdW": [3.0, 4.8, 6.0], "RPBE": [2.8, 4.6, 5.8], "range": [0.8, 0.7, 0.6], "range_without_RPBE": [0.7, 0.6, 0.5]}}}, "in_rev-vdW-DF2": {"apart": {"NH*": "N to 2 Mo and 1 Si", "O*": "O to 2 Mo and 1 Si", "N*": "N to 2 Mo and 1 Si", "OH*": "O to 2 Mo"}, "along_the_path": {"before": {"eV_against_the_top_on_the_structures_mesh": -1.5, "parting_N1–H2_Å": 1.02, "forming_H2–O3_Å": 3.14, "bonded": "N to 2 Mo and 1 Si; O to 2 Si"}, "top": {"eV_against_the_top_on_the_structures_mesh": 0.0, "parting_N1–H2_Å": 1.34, "forming_H2–O3_Å": 1.21, "bonded": "N to 2 Mo and 1 Si; O to 1 Mo and 1 Si"}, "after": {"eV_against_the_top_on_the_structures_mesh": -0.8, "parting_N1–H2_Å": 3.46, "forming_H2–O3_Å": 0.97, "bonded": "N to 2 Mo and 1 Si; O to 1 Si"}}, "at_the_top": {"bonds_to_the_slab_Å": {"N1–Si(s)": [1.8], "N1–Mo(s)": [2.06, 2.1], "O3–Si(s)": [1.68], "O3–Mo(s)": [2.43]}, "own_bonds_Å": {"N1–H2": 1.34, "H2–O3": 1.21}, "bader_charge_e": -2.41, "bader_charges_e": {"N1": -1.6, "H2": 0.55, "O3": -1.36}, "work_function_eV": {"clean": 4.92, "with_it": 5.04}, "d_band_centre_of_the_bonded_atoms_when_clean_eV": -0.32, "largest_move_of_a_slab_atom_Å": 0.16, "wavenumbers_cm-1": "1326i 202 278 469 487 604 687 1164 1371", "structure_Å": "N1 0.00 0.00 0.19; H2 0.73 0.81 0.97; O3 1.71 1.49 1.14; Si(s) -1.10 0.97 -0.85; Mo(s) 1.76 0.25 -0.95; Mo(s) -0.19 -1.74 -0.90; Si(s) 2.11 2.68 0.03"}}, "run_times": ["a search for a fragment's poses with the learned potential PET-MAD (56 atoms): 152 s on 16 vCPUs (Intel Xeon).", "a search for a step's saddles with the learned potential PET-MAD (57 atoms): 332 s on 16 vCPUs (AMD EPYC).", "rev-vdW-DF2 search for a saddle and its ends in our DFT code, with the learned potential PET-MAD choosing the steps, 2 runs (57 atoms): 287 to 591 s each on 16 vCPUs (AMD EPYC, Intel Xeon).", "rev-vdW-DF2 relaxation of a slab in our DFT code (54 atoms): 20 s on 16 vCPUs (AMD EPYC).", "rev-vdW-DF2 single point on a slab in our DFT code, with a search for lower electronic states, 3 runs (54 to 57 atoms): 14 to 332 s each on 16 vCPUs (AMD EPYC, Intel Xeon).", "r²SCAN+rVV10 single point on a slab in our DFT code, with a search for lower electronic states, 2 runs (54 to 57 atoms): 105 to 158 s each on 16 vCPUs (Intel Xeon).", "optB88-vdW single point on a slab in our DFT code, with a search for lower electronic states, 2 runs (54 to 57 atoms): 19 to 48 s each on 16 vCPUs (AMD EPYC, Intel Xeon).", "RPBE single point on a slab in our DFT code, with a search for lower electronic states, 2 runs (54 to 57 atoms): 16 to 26 s each on 16 vCPUs (AMD EPYC).", "searches for saddles and their ends with a learned potential, and not DFT (57 atoms): 13 s on one shared H100.", "rev-vdW-DF2 force constants of an adsorbate by finite differences in our DFT code (57 atoms): 276 s on 16 vCPUs (Intel Xeon)."]}